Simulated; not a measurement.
{"formula": "Ca3Ga9Al2", "space_group": "Immm", "property": "plasma frequency and Fermi velocity", "method": {"name": "r²SCAN", "program": "The DFT code and BoltzTraP2 26.3.1", "known_error": "In our tests on 28 metals, its plasma frequencies missed the measured ones by 13% in the median and were mostly too high, most of all in the magnets Fe and FeSn, at 1.7 and 2.6 times the measured."}, "notes": ["BoltzTraP2 interpolated the bands from 6538 irreducible k-points. The sums over the Fermi surface are at 300 K, without spin–orbit coupling. The plasma frequency is Drude's, unscreened. All electrons are taken to have one mean free path λ, which isn't calculated. Correlations that make electrons heavier are left out."], "values": {"plasma_frequency_eV": 5.23, "rms_fermi_velocity_1e5_m_per_s": 7.94, "resistivity_times_mean_free_path_1e-16_ohm_m2": 15.4, "lowest_plasma_frequency_eV": 4.89, "highest_plasma_frequency_eV": 5.51, "resistivity_times_mean_free_path_along_best_axis_1e-16_ohm_m2": 14.4, "resistivity_times_mean_free_path_along_worst_axis_1e-16_ohm_m2": 17.6}, "structure": {"cell": {"a": 4.215, "b": 10.045, "c": 12.875}, "sites": [["Ca", "2a", 0, 0, 0], ["Ca", "4i", 0, 0, 0.3139], ["Ga", "2d", 0.5, 0, 0.5], ["Ga", "8l", 0, 0.276, 0.1443], ["Ga", "8l", 0, 0.3736, 0.3377], ["Al", "4h", 0, 0.2134, 0.5]], "relaxed_in": "r²SCAN", "starting_structure": "a calculated one from the Alexandria database"}, "ground_state": {"method": "r²SCAN", "program": "dft", "energy_above_hull_meV_per_atom": 53, "magnetic_order": "none"}, "notes_on_the_results": {"notes": ["The plasma frequency is 5.51 eV along c, 5.26 along a and 4.89 along b, with a root mean square of 5.23. On their own k-mesh, these sums have 0.32 states per eV and atom at the Fermi level.", "The resistivity times λ is 14.4 × 10⁻¹⁶ Ω m² along a, 14.7 along c and 17.6 along b, with a harmonic mean of 15.4."]}, "run_times": {"this_property": ["r²SCAN single point with band energies, 14 runs (14 atoms, 160 k-points): from 9 s (bands at 54 k-points) to 3.3 min (bands at 901 k-points) on 16 vCPUs (AMD EPYC), summing to 12 min.", "BoltzTraP2, band interpolation and Boltzmann transport, 5 runs (14 atoms): from 5 s (6 bands, 54 irreducible k-points) to 45 s (7 bands, 2,392 irreducible k-points) on 4 vCPUs (AMD EPYC), summing to 75 s.", "BoltzTraP2, band interpolation and Boltzmann transport (14 atoms, 7 bands, 6,538 irreducible k-points): 1.8 min on 32 vCPUs (AMD EPYC).", "Together these used 4.3 vCPU-hours."]}}